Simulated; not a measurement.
{"formula": "LuNi2Al3", "space_group": "P6/mmm", "property": "relaxed structure and formation energy", "method": {"name": "r²SCAN", "program": "dft", "known_error": "On alloys and other crystals with few anions or none in our tests, it missed measured formation enthalpies by 0.05 eV per atom and volumes by 1.5% on average. Its competing phases and elements may have used one too. Put on one zero, their energies agreed within 0.13 meV per atom in nine of ten, but about one magnetic run in fifty ended in another state."}, "notes": ["A learned potential took the relaxation's first steps, and DFT finished it. No distortion of lower symmetry was looked for, except any that an order of spins or orbitals brings, so the crystal may be unstable against one.", "The hull is built from a list of measured and predicted phases of these elements, in the same method. Most of those were relaxed by a learned potential and then loosely by DFT, which in a few left the potential's cell as it was.", "In our tests the cohesive energies of 22 transition metals missed by 0.4 eV per atom on average, and a compound carries its elements' errors in proportion.", "The states at the Fermi level are averaged over about 0.1 eV.", "A label such as Lu1 counts that element's sites, in the structure's order.", "The formation energy is relative to hcp Lu (ferromagnetic in r²SCAN, unlike the real metal; the moments lower it by about 25 meV per atom), ferromagnetic fcc Ni and fcc Al.", "The relaxed crystal is itself among the listed phases, one from the Materials Project."], "values": {"formation_energy_eV_per_atom": -0.679, "energy_above_hull_meV_per_atom": 2, "cohesive_energy_eV_per_atom": 4.75, "band_gap_eV": 0.0, "states_at_fermi_level_per_eV_per_atom": 0.37, "unenhanced_sommerfeld_coefficient_mJ_per_K2_per_mol_of_atoms": 0.87, "density_g_per_cm3": 6.78, "volume_Å3_per_atom": 15.23, "magnetic_order": "none", "dimensions_of_bonding": 3, "is_polar": false, "nearest_neighbours_Å": {"Ni–Al": 2.46, "Lu–Ni": 2.77}, "neighbours": {"Lu1": "6 Ni at 2.77 Å and 12 Al at 3.33 Å", "Lu2": "6 Ni at 3.09 Å and 12 Al (6 at 3.12 and 6 at 3.26 Å)", "Ni": "6 Al at 2.46 Å, 3 Lu (1 at 2.77 and 2 at 3.09 Å) and 2 Ni at 2.77 Å", "Al1": "4 Ni at 2.46 Å, 4 Al at 2.69 Å and 4 Lu at 3.26 Å", "Al2": "4 Ni at 2.46 Å, 4 Al (2 at 2.65 and 2 at 2.69 Å) and 4 Lu (2 at 3.12 and 2 at 3.33 Å)"}, "lowest_mixture_of_other_formulas": [{"formula": "LuNiAl2", "space_group": "Cmcm", "share_of_atoms": 0.667, "formation_energy_eV_per_atom": -0.683, "structure_is_from": "the Materials Project"}, {"formula": "NiAl", "space_group": "Pm-3m", "share_of_atoms": 0.333, "formation_energy_eV_per_atom": -0.676, "structure_is_from": "the Materials Project"}], "energy_above_that_mixture_meV_per_atom": 2}, "structure": {"cell": {"a": 8.862, "c": 4.031}, "sites": [["Lu", "1a", 0, 0, 0], ["Lu", "2d", "1/3", "2/3", 0.5], ["Ni", "6l", 0.1808, 0.3616, 0], ["Al", "3f", 0.5, 0, 0], ["Al", "6k", 0.2985, 0, 0.5]], "relaxed_in": "r²SCAN", "before_relaxation": {"source": "a calculated one from the Materials Project", "space_group": "P6/mmm", "cell": {"a": 8.863, "c": 4.023}, "sites": [["Lu", "1a", 0, 0, 0], ["Lu", "2d", "1/3", "2/3", 0.5], ["Ni", "6l", 0.1806, 0.3612, 0], ["Al", "3f", 0.5, 0, 0], ["Al", "6k", 0.298, 0, 0.5]]}}, "notes_on_the_results": {"notes": ["Learned potentials relaxed some other structures of this formula and put them higher, and DFT didn't calculate them, so one may still be lower. Of those with another symmetry than this one, the nearest is in space group Cmcm, and is estimated to lie about 85 meV per atom higher.", "No lower state came from starting with parallel spins."]}, "run_times": {"relaxation_and_ground_state": ["r²SCAN single point, 5 runs (18 atoms): from 16 s (144 k-points, light settings) to 38 s (432 k-points) on 4 vCPUs (AMD EPYC), summing to 2.4 min.", "r²SCAN relaxation, 2 runs (18 atoms, 4 steps): 12 s (225 k-points) and 16 s (432 k-points) on 16 vCPUs (AMD EPYC).", "r²SCAN single point with band energies (18 atoms, 250 k-points, bands at 98 k-points): 15 s on 16 vCPUs (AMD EPYC).", "Together these used 21 vCPU-minutes."]}}